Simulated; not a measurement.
{"formula": "WRuB", "space_group": "Pnma", "property": "relaxed structure and formation energy", "method": {"name": "r²SCAN", "program": "our DFT code", "known_error": "On alloys and other crystals with few anions or none in our tests, it missed measured formation enthalpies by 0.05 eV per atom and volumes by 1.5% on average. Its competing phases and elements may have used any of our builds. Put on one zero, their energies agreed within 0.13 meV per atom in nine of ten, but about one magnetic run in fifty ended in another state."}, "notes": ["DFT took every step of the relaxation. No distortion of lower symmetry was looked for, except any that an order of spins or orbitals brings, so the crystal may be unstable against one.", "The values with spin–orbit coupling rest on a further run, with no atom moved. All the others leave it out. In our tests on six compounds, our DFT code and VASP differed by 0.01 eV per atom on average in the coupling's effect on the formation energy.", "The hull is built from a list of measured and predicted phases of these elements, in the same method. Most of those were relaxed by a learned potential and then loosely by DFT, which in a few left the potential's cell as it was.", "In our tests the cohesive energies of 22 transition metals missed by 0.4 eV per atom on average, and a compound carries its elements' errors in proportion.", "The states at the Fermi level are averaged over about 0.1 eV.", "The formation energy is relative to bcc W, hcp Ru and α-rhombohedral B."], "caution": "Some of these results are doubtful; see the notes after them.", "structure": {"cell": {"a": 6.872, "b": 2.822, "c": 7.228}, "sites": [["W", "4c", 0.0122, 0.25, 0.1724], ["Ru", "4c", 0.169, 0.25, 0.5322], ["B", "4c", 0.2624, 0.25, 0.8224]], "relaxed_in": "r²SCAN", "before_relaxation": {"source": "a calculated one, made by putting other elements into a structure from the Materials Project or the Crystallography Open Database and relaxing it with the learned potential PET-OMat", "space_group": "Pnma", "cell": {"a": 6.83, "b": 2.872, "c": 7.257}, "sites": [["W", "4c", 0.0148, 0.25, 0.1728], ["Ru", "4c", 0.1692, 0.25, 0.5345], ["B", "4c", 0.2591, 0.25, 0.8278]]}}, "values": {"formation_energy_eV_per_atom": -0.226, "energy_above_hull_meV_per_atom": 51, "cohesive_energy_eV_per_atom": 7.04, "band_gap_eV": 0.0, "states_at_fermi_level_per_eV_per_atom": 0.43, "unenhanced_sommerfeld_coefficient_mJ_per_K2_per_mol_of_atoms": 1.01, "density_g_per_cm3": 14.02, "volume_Å3_per_atom": 11.68, "magnetic_order": "none", "formation_energy_with_spin_orbit_eV_per_atom": -0.215, "band_gap_with_spin_orbit_eV": 0.0, "states_at_fermi_level_with_spin_orbit_per_eV_per_atom": 0.44, "dimensions_of_bonding": 3, "is_polar": false, "nearest_neighbours_Å": {"Ru–B": 2.12, "W–B": 2.36}, "neighbours": {"W": "4 B at 2.36 Å, 6 Ru at 2.78 to 2.85 Å and 4 W (2 at 2.82 and 2 at 2.87 Å) [1 more B at 3.06 Å]", "Ru": "3 B (2 at 2.12 and 1 at 2.19 Å), 4 Ru (2 at 2.76 and 2 at 2.82 Å) and 6 W at 2.78 to 2.85 Å", "B": "3 Ru (2 at 2.12 and 1 at 2.19 Å) and 4 W at 2.36 Å"}, "lowest_mixture_of_other_formulas": [{"formula": "W2RuB2", "space_group": "Pnnm", "share_of_atoms": 0.556, "formation_energy_eV_per_atom": -0.321, "structure_is_by_analogy": true}, {"formula": "WRu2B", "space_group": "C2/m", "share_of_atoms": 0.444, "formation_energy_eV_per_atom": -0.222, "structure_is_from": "our own calculations"}], "energy_above_that_mixture_meV_per_atom": 51}, "notes_on_the_results": {"notes": ["Started from a learned potential's guess instead, DFT relaxes the crystal into another form, which isn't clearly lower.", "Another structure of this formula, one from Alexandria in space group C2/m, lies 19 meV per atom below the crystal. That structure has a formation energy of −0.245 eV per atom and 11.6 Å³ per atom, and is listed with 6 atoms in its primitive cell. On its own mesh of k-points, that structure's gap is zero in r²SCAN.", "No lower state came from starting with parallel or opposed spins."]}, "run_times": {"relaxation_and_ground_state": ["The learned potential PET-MAD, first guess at the structure, which DFT may not use (12 atoms): 12 s on 4 vCPUs (AMD EPYC).", "Our DFT code, r²SCAN single point, 23 runs: from 6 s (12 atoms, 216 k-points, light settings) to 83 s (24 atoms, 120 k-points, spin-polarised, light settings) on 4 vCPUs, summing to 7.8 min.", "Our DFT code, r²SCAN single point (24 atoms, 120 k-points, spin-polarised, light settings): 20 s on 16 vCPUs (Intel Xeon).", "Our DFT code, r²SCAN relaxation, 2 runs (12 atoms): 9 s (108 k-points, 5 steps) and 2.8 min (288 k-points, 10 steps) on 4 vCPUs.", "Our DFT code, r²SCAN relaxation (12 atoms, 288 k-points, 4 steps): 9 s on 16 vCPUs (AMD EPYC).", "Our DFT code, r²SCAN single point with band energies (12 atoms, 350 k-points, bands at 282 k-points): 21 s on 4 vCPUs (Intel Xeon 6975P-C).", "Our DFT code, r²SCAN single point with density of states (12 atoms, 162 k-points, 1,296-point k-mesh for the density of states): 29 s on 4 vCPUs (Intel Xeon 6975P-C).", "Our DFT code, r²SCAN+SOC single point with density of states (12 atoms, 162 k-points, 1,296-point k-mesh for the density of states): 87 s on 16 vCPUs (AMD EPYC).", "Together these used 78 vCPU-minutes."]}}